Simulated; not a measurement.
{"formula": "Mo2C", "space_group": "Pnnm", "property": "surface energy and work function", "of": {"face": "(1 0 0)", "terminations": ["C, with 2 Mo at 1.17 Å beneath it as cut", "2 Mo, with C at 1.17 Å beneath it as cut"]}, "method": {"name": "r²SCAN on a slab", "program": "dft", "known_error": "In our r²SCAN tests, work functions were 0.2 eV too low on average and up to 0.7 (37 faces of 16 crystals), and five elements' mean surface energies within 21% of measurement; compounds' are untested."}, "notes": ["The surface stress is rough: in our test on one face of a metal, it went from 0.8 to 1.9 N/m with the mesh and the thickness.", "The cut breaks 37.9 Mo–Mo (2.79 to 2.96 Å) and 18.9 Mo–C (2.10 to 2.14 Å) bonds per nm², for the two new faces together.", "The slab's two sides differ, so its energy and stress are their means, and any pair of numbers is in the order of the terminations.", "The slab is bare and stoichiometric. A learned potential (PET-OMat) chose its cut and starting positions, from which r²SCAN relaxed it, with its middle held. A reconstruction may have been missed, and no other thickness was tried."], "structure": {"cell": {"a": 4.694, "b": 5.247, "c": 3.019}, "sites": [["Mo", "4g", 0.2415, 0.345, 0], ["C", "2a", 0, 0, 0]], "relaxed_in": "r²SCAN", "starting_structure": "a calculated one from the Alexandria database", "slab": {"atoms": 18, "thickness_A": 14.1, "surface_cell": {"a": 3.02, "b": 5.25, "gamma": 90.0}}}, "values": {"mean_surface_energy_J_per_m2": 3.32, "work_function_eV": [5.32, 4.51], "mean_tensile_surface_stress_averaged_over_directions_N_per_m": 0.4, "outer_atoms_move_out_from_slab_middle_A": [{"C": -0.24}, {"Mo": -0.14}]}, "measured": ["Measured on Mo2C (phase not stated): work function 4.74 eV."], "ground_state": {"method": "r²SCAN", "program": "dft", "energy_above_hull_meV_per_atom": 0, "magnetic_order": "none"}, "notes_on_the_results": {"notes": ["Another cut of this face gives 3.04 J/m²."]}, "run_times": {"this_property": ["The learned potential PET-OMat, first guess at the structure, which DFT may not use (6 atoms): 9 s on 4 vCPUs (Intel Xeon).", "The learned potential PET-OMat, screening and relaxations of candidate slabs, 3 runs (at most 112 atoms): from 43 s (1 face) to 3.3 min (14 faces) on 16 vCPUs, summing to 4.8 min.", "r²SCAN relaxation in a fixed cell, 4 runs (cell with vacuum): from 23 s (18 atoms, 96 k-points, 5 steps) to 38 s (30 atoms, 49 k-points, 6 steps) on 16 vCPUs (AMD EPYC), summing to 2.0 min.", "r²SCAN single point, 8 runs: from 6 s (6 atoms, 2,772 k-points) to 35 s (30 atoms, 110 k-points, cell with vacuum) on 16 vCPUs (AMD EPYC), summing to 2.6 min.", "Together these used 2.5 vCPU-hours.", "These runs were for 4 cuts of its faces together."]}}